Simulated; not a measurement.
{"material": "amorphous Si₀.₈Zr₀.₂O₂ on GaN", "family": "amorphous insulators on GaN and silicon carbide", "design": {"channel": "GaN", "host": "Si", "guest": "Zr", "share": 0.2, "nitrogen": 0}, "what": "one periodic stack of amorphous Si₀.₈Zr₀.₂O₂ and GaN(0001), with two interfaces", "formula": "Ga120Zr8H18N120O89Si32", "method": "Quenched from the melt with the learned potential PET-MAD, and partly relaxed in r²SCAN with the channel's inner planes held. The barriers use this stack's line-up, HSE06 edges for the channel, and dielectric-dependent PBE0 edges for the vibrating glass. The channel is two mirrored halves, whose backs are capped with hydrogen and face each other across a gap.", "check_against_measurements": {"summary": "Barriers for holes were compared with 18 photoemission values from three groups, mostly of simple oxides on GaN. A change of insulator within one group's values was 0.63 eV off, against 1.03 eV for predicting no change, but among the metal oxides alone it was hardly better than predicting no change. Barriers for electrons failed the same check (1.6 eV off, no better than no change), and oxynitrides, the interface's own dipole and the other properties are unchecked.", "properties": {"barrier for holes": {"bar": "missed, with an error in a change of 0.63 eV, where 0.5 was allowed and predicting no change gives 1.03", "least_change_taken_as_resolved": "0.65 eV"}}, "failed": {"barrier for electrons": "an error in a change of 1.63 eV, against a bar of 0.50 and 1.60 for predicting no change"}}, "known_limit": "Against 12 measured cases on GaN and SiC, ten of this method's conduction edges were within about 0.8 eV, as often high as low. MgO's was about 3 eV too low, and that of an oxide of Al and Ti 1.5 eV too high. So a change in the barrier for electrons between insulators was no better than predicting none.", "caveats": ["By our own rule, a cell is partly crystallised if its cations' strongest Bragg peak is over half a perfect crystal's. Glassy ones have 0.15 to 0.4 of it, and some lie between.", "The hybrid's gaps of these glasses can miss those of real films by about 2 eV either way. Silica's is 9.9 eV against a measured 8.9 (Afanas'ev and Stesmans, 2000), and MgO's barriers on GaN are 2.3 eV for holes and 0.1 for electrons, against a measured 1.2 and 2.8 (Supardan and colleagues, 2019)."], "against_photoemission": "This very pair wasn't compared. In the check's SiO₂ on GaN, the barrier for holes is within 0.1 eV of the median of 2 series of measurements (whose values span 1.2 eV). This design may miss by another amount.", "quench_ps": 13.8, "partly_crystallised": false, "strongest_bragg_peak_of_the_cations": 0.2, "barriers_ev": {"electrons": 3.491, "holes": 2.336}, "r2scan_gap_at_one_k_point_ev": 2.34, "largest_force_left_ev_angstrom": 0.072, "structure_from_learned_potential": {"lattice_angstrom": [[9.567, 5.524, 0.0], [-9.567, 5.524, 0.0], [0.0, 0.0, 47.402]], "sites_fractional": [["Ga", 0.002, 0.5068, 0.5919], ["Ga", 0.1734, 0.8405, 0.5927], ["Ga", 0.0078, 0.005, 0.5931], ["Ga", 0.165, 0.3369, 0.5913], ["Ga", 0.3334, 0.6708, 0.5922], ["Ga", 0.337, 0.1733, 0.5875], ["Ga", 0.5017, 0.5039, 0.5922], ["Ga", 0.6665, 0.8314, 0.5915], ["Ga", 0.5088, 0.0063, 0.5912], ["Ga", 0.6656, 0.3376, 0.5922], ["Ga", 0.835, 0.6703, 0.5963], ["Ga", 0.8387, 0.1766, 0.5897], ["N", 0.1674, 0.6732, 0.5784], ["N", 0.3407, 0.005, 0.578], ["N", 0.168, 0.1718, 0.5775], ["N", 0.3339, 0.5044, 0.5792], ["N", 0.5021, 0.8371, 0.5781], ["N", 0.5025, 0.3387, 0.5765], ["N", 0.6707, 0.6667, 0.5785], ["N", 0.8375, 0.0046, 0.5807], ["N", 0.6702, 0.1727, 0.578], ["N", 0.8332, 0.5043, 0.5799], ["N", 0.0023, 0.8348, 0.5797], ["N", 0.0009, 0.3403, 0.5765], ["Ga", 0.1666, 0.6675, 0.5374], ["Ga", 0.3341, 0.9996, 0.5368], ["Ga", 0.1659, 0.1672, 0.5367], ["Ga", 0.3337, 0.5006, 0.5376], ["Ga", 0.5001, 0.8335, 0.5371], ["Ga", 0.5011, 0.3348, 0.5363], ["Ga", 0.6679, 0.6658, 0.5377], ["Ga", 0.8342, 0.0002, 0.5378], ["Ga", 0.6667, 0.1678, 0.5369], ["Ga", 0.8333, 0.5013, 0.5382], ["Ga", 0.9996, 0.8323, 0.5382], ["Ga", 0.0003, 0.3347, 0.5364], ["N", 0.0, 0.5, 0.5236], ["N", 0.1667, 0.8333, 0.5236], ["N", 0.0, 0.0, 0.5236], ["N", 0.1667, 0.3333, 0.5236], ["N", 0.3333, 0.6667, 0.5236], ["N", 0.3333, 0.1667, 0.5236], ["N", 0.5, 0.5, 0.5236], ["N", 0.6667, 0.8333, 0.5236], ["N", 0.5, 0.0, 0.5236], ["N", 0.6667, 0.3333, 0.5236], ["N", 0.8333, 0.6667, 0.5236], ["N", 0.8333, 0.1667, 0.5236], ["Ga", 0.0, 0.5, 0.4823], ["Ga", 0.1667, 0.8333, 0.4823], ["Ga", 0.0, 0.0, 0.4823], ["Ga", 0.1667, 0.3333, 0.4823], ["Ga", 0.3333, 0.6667, 0.4823], ["Ga", 0.3333, 0.1667, 0.4823], ["Ga", 0.5, 0.5, 0.4823], ["Ga", 0.6667, 0.8333, 0.4823], ["Ga", 0.5, 0.0, 0.4823], ["Ga", 0.6667, 0.3333, 0.4823], ["Ga", 0.8333, 0.6667, 0.4823], ["Ga", 0.8333, 0.1667, 0.4823], ["N", 0.1667, 0.6667, 0.4688], ["N", 0.3333, 1.0, 0.4688], ["N", 0.1667, 0.1667, 0.4688], ["N", 0.3333, 0.5, 0.4688], ["N", 0.5, 0.8333, 0.4688], ["N", 0.5, 0.3333, 0.4688], ["N", 0.6667, 0.6667, 0.4688], ["N", 0.8333, 1.0, 0.4688], ["N", 0.6667, 0.1667, 0.4688], ["N", 0.8333, 0.5, 0.4688], ["N", 0.0, 0.8333, 0.4688], ["N", 1.0, 0.3333, 0.4688], ["Ga", 0.1667, 0.6667, 0.4275], ["Ga", 0.3333, 1.0, 0.4275], ["Ga", 0.1667, 0.1667, 0.4275], ["Ga", 0.3333, 0.5, 0.4275], ["Ga", 0.5, 0.8333, 0.4275], ["Ga", 0.5, 0.3333, 0.4275], ["Ga", 0.6667, 0.6667, 0.4275], ["Ga", 0.8333, 1.0, 0.4275], ["Ga", 0.6667, 0.1667, 0.4275], ["Ga", 0.8333, 0.5, 0.4275], ["Ga", 0.0, 0.8333, 0.4275], ["Ga", 1.0, 0.3333, 0.4275], ["N", 0.0, 0.5, 0.414], ["N", 0.1667, 0.8333, 0.414], ["N", 0.0, 0.0, 0.414], ["N", 0.1667, 0.3333, 0.414], ["N", 0.3333, 0.6667, 0.414], ["N", 0.3333, 0.1667, 0.414], ["N", 0.5, 0.5, 0.414], ["N", 0.6667, 0.8333, 0.414], ["N", 0.5, 0.0, 0.414], ["N", 0.6667, 0.3333, 0.414], ["N", 0.8333, 0.6667, 0.414], ["N", 0.8333, 0.1667, 0.414], ["Ga", 0.0, 0.5, 0.3727], ["Ga", 0.1667, 0.8333, 0.3727], ["Ga", 0.0, 0.0, 0.3727], ["Ga", 0.1667, 0.3333, 0.3727], ["Ga", 0.3333, 0.6667, 0.3727], ["Ga", 0.3333, 0.1667, 0.3727], ["Ga", 0.5, 0.5, 0.3727], ["Ga", 0.6667, 0.8333, 0.3727], ["Ga", 0.5, 0.0, 0.3727], ["Ga", 0.6667, 0.3333, 0.3727], ["Ga", 0.8333, 0.6667, 0.3727], ["Ga", 0.8333, 0.1667, 0.3727], ["N", 0.1667, 0.6667, 0.3592], ["N", 0.3333, 1.0, 0.3592], ["N", 0.1667, 0.1667, 0.3592], ["N", 0.3333, 0.5, 0.3592], ["N", 0.5, 0.8333, 0.3592], ["N", 0.5, 0.3333, 0.3592], ["N", 0.6667, 0.6667, 0.3592], ["N", 0.8333, 1.0, 0.3592], ["N", 0.6667, 0.1667, 0.3592], ["N", 0.8333, 0.5, 0.3592], ["N", 0.0, 0.8333, 0.3592], ["N", 1.0, 0.3333, 0.3592], ["H", 0.3333, 1.0, 0.3377], ["H", 0.1667, 0.1667, 0.3377], ["H", 0.3333, 0.5, 0.3377], ["H", 0.5, 0.8333, 0.3377], ["H", 0.6667, 0.6667, 0.3377], ["H", 0.6667, 0.1667, 0.3377], ["H", 0.8333, 0.5, 0.3377], ["H", 0.0, 0.8333, 0.3377], ["H", 1.0, 0.3333, 0.3377], ["Ga", 0.0001, 0.5009, 0.0024], ["Ga", 0.1668, 0.8322, 0.9998], ["Ga", 0.0036, 0.0044, 0.9978], ["Ga", 0.1676, 0.3306, 0.9965], ["Ga", 0.325, 0.6631, 0.9983], ["Ga", 0.3482, 0.1654, 0.0014], ["Ga", 0.4951, 0.5005, 0.0017], ["Ga", 0.6675, 0.836, 0.9998], ["Ga", 0.512, 0.0178, 0.9975], ["Ga", 0.6691, 0.339, 0.0044], ["Ga", 0.8331, 0.6726, 0.0043], ["Ga", 0.8276, 0.161, 0.9989], ["N", 0.1637, 0.6661, 0.0147], ["N", 0.3342, 0.9939, 0.0139], ["N", 0.1761, 0.165, 0.0118], ["N", 0.3258, 0.4993, 0.0135], ["N", 0.4973, 0.8369, 0.0101], ["N", 0.5024, 0.3368, 0.0152], ["N", 0.6628, 0.6658, 0.0149], ["N", 0.8369, 0.0017, 0.0135], ["N", 0.6709, 0.1745, 0.0154], ["N", 0.836, 0.5058, 0.0148], ["N", 0.003, 0.8372, 0.0138], ["N", 0.9956, 0.331, 0.012], ["Ga", 0.167, 0.6672, 0.0551], ["Ga", 0.3336, 0.9988, 0.0547], ["Ga", 0.1677, 0.1664, 0.0536], ["Ga", 0.3309, 0.4995, 0.0544], ["Ga", 0.499, 0.8339, 0.0532], ["Ga", 0.4995, 0.3336, 0.0559], ["Ga", 0.6653, 0.6664, 0.0556], ["Ga", 0.8345, 0.0004, 0.0544], ["Ga", 0.6671, 0.1663, 0.0556], ["Ga", 0.8343, 0.5008, 0.0561], ["Ga", 0.002, 0.8354, 0.0548], ["Ga", 0.9994, 0.332, 0.0539], ["N", 0.0, 0.5, 0.0683], ["N", 0.1667, 0.8333, 0.0683], ["N", 0.0, 0.0, 0.0683], ["N", 0.1667, 0.3333, 0.0683], ["N", 0.3333, 0.6667, 0.0683], ["N", 0.3333, 0.1667, 0.0683], ["N", 0.5, 0.5, 0.0683], ["N", 0.6667, 0.8333, 0.0683], ["N", 0.5, 0.0, 0.0683], ["N", 0.6667, 0.3333, 0.0683], ["N", 0.8333, 0.6667, 0.0683], ["N", 0.8333, 0.1667, 0.0683], ["Ga", 0.0, 0.5, 0.1096], ["Ga", 0.1667, 0.8333, 0.1096], ["Ga", 0.0, 0.0, 0.1096], ["Ga", 0.1667, 0.3333, 0.1096], ["Ga", 0.3333, 0.6667, 0.1096], ["Ga", 0.3333, 0.1667, 0.1096], ["Ga", 0.5, 0.5, 0.1096], ["Ga", 0.6667, 0.8333, 0.1096], ["Ga", 0.5, 0.0, 0.1096], ["Ga", 0.6667, 0.3333, 0.1096], ["Ga", 0.8333, 0.6667, 0.1096], ["Ga", 0.8333, 0.1667, 0.1096], ["N", 0.1667, 0.6667, 0.1231], ["N", 0.3333, 1.0, 0.1231], ["N", 0.1667, 0.1667, 0.1231], ["N", 0.3333, 0.5, 0.1231], ["N", 0.5, 0.8333, 0.1231], ["N", 0.5, 0.3333, 0.1231], ["N", 0.6667, 0.6667, 0.1231], ["N", 0.8333, 1.0, 0.1231], ["N", 0.6667, 0.1667, 0.1231], ["N", 0.8333, 0.5, 0.1231], ["N", 0.0, 0.8333, 0.1231], ["N", 1.0, 0.3333, 0.1231], ["Ga", 0.1667, 0.6667, 0.1644], ["Ga", 0.3333, 1.0, 0.1644], ["Ga", 0.1667, 0.1667, 0.1644], ["Ga", 0.3333, 0.5, 0.1644], ["Ga", 0.5, 0.8333, 0.1644], ["Ga", 0.5, 0.3333, 0.1644], ["Ga", 0.6667, 0.6667, 0.1644], ["Ga", 0.8333, 1.0, 0.1644], ["Ga", 0.6667, 0.1667, 0.1644], ["Ga", 0.8333, 0.5, 0.1644], ["Ga", 0.0, 0.8333, 0.1644], ["Ga", 1.0, 0.3333, 0.1644], ["N", 0.0, 0.5, 0.1779], ["N", 0.1667, 0.8333, 0.1779], ["N", 0.0, 0.0, 0.1779], ["N", 0.1667, 0.3333, 0.1779], ["N", 0.3333, 0.6667, 0.1779], ["N", 0.3333, 0.1667, 0.1779], ["N", 0.5, 0.5, 0.1779], ["N", 0.6667, 0.8333, 0.1779], ["N", 0.5, 0.0, 0.1779], ["N", 0.6667, 0.3333, 0.1779], ["N", 0.8333, 0.6667, 0.1779], ["N", 0.8333, 0.1667, 0.1779], ["Ga", 0.0, 0.5, 0.2192], ["Ga", 0.1667, 0.8333, 0.2192], ["Ga", 0.0, 0.0, 0.2192], ["Ga", 0.1667, 0.3333, 0.2192], ["Ga", 0.3333, 0.6667, 0.2192], ["Ga", 0.3333, 0.1667, 0.2192], ["Ga", 0.5, 0.5, 0.2192], ["Ga", 0.6667, 0.8333, 0.2192], ["Ga", 0.5, 0.0, 0.2192], ["Ga", 0.6667, 0.3333, 0.2192], ["Ga", 0.8333, 0.6667, 0.2192], ["Ga", 0.8333, 0.1667, 0.2192], ["N", 0.1667, 0.6667, 0.2327], ["N", 0.3333, 1.0, 0.2327], ["N", 0.1667, 0.1667, 0.2327], ["N", 0.3333, 0.5, 0.2327], ["N", 0.5, 0.8333, 0.2327], ["N", 0.5, 0.3333, 0.2327], ["N", 0.6667, 0.6667, 0.2327], ["N", 0.8333, 1.0, 0.2327], ["N", 0.6667, 0.1667, 0.2327], ["N", 0.8333, 0.5, 0.2327], ["N", 0.0, 0.8333, 0.2327], ["N", 1.0, 0.3333, 0.2327], ["H", 0.3333, 1.0, 0.2542], ["H", 0.1667, 0.1667, 0.2542], ["H", 0.3333, 0.5, 0.2542], ["H", 0.5, 0.8333, 0.2542], ["H", 0.6667, 0.6667, 0.2542], ["H", 0.6667, 0.1667, 0.2542], ["H", 0.8333, 0.5, 0.2542], ["H", 0.0, 0.8333, 0.2542], ["H", 1.0, 0.3333, 0.2542], ["Si", 0.4372, 0.4264, 0.9329], ["Si", 0.2708, 0.2878, 0.8077], ["O", 0.3779, 0.2469, 0.8207], ["O", 0.6648, 0.1667, 0.6773], ["O", 0.9643, 0.9458, 0.9608], ["O", 0.3073, 0.2212, 0.7222], ["O", 0.3311, 0.5322, 0.7575], ["O", 0.9049, 0.3914, 0.8173], ["O", 0.6131, 0.9491, 0.9174], ["O", 0.2535, 0.6271, 0.7958], ["Si", 0.6684, 0.6877, 0.8983], ["Si", 0.7223, 0.0944, 0.9331], ["O", 0.7316, 0.6254, 0.8757], ["Zr", 0.0958, 0.2176, 0.9212], ["O", 0.8885, 0.1556, 0.7752], ["O", 0.6238, 0.1473, 0.8257], ["Si", 0.5321, 0.8633, 0.8897], ["O", 0.4411, 0.4476, 0.9663], ["O", 0.6159, 0.3108, 0.6298], ["O", 0.0839, 0.2513, 0.8792], ["O", 0.2309, 0.4844, 0.7094], ["Si", 0.2439, 0.9412, 0.7591], ["O", 0.1637, 0.0865, 0.9115], ["O", 0.0581, 0.6563, 0.7755], ["O", 0.1406, 0.8932, 0.7315], ["O", 0.2294, 0.0576, 0.6756], ["O", 0.2448, 0.2441, 0.7746], ["Si", 0.6533, 0.168, 0.7116], ["O", 0.1441, 0.8983, 0.7874], ["O", 0.1269, 0.649, 0.9141], ["O", 0.2536, 0.6198, 0.9618], ["Si", 0.8383, 0.6921, 0.6683], ["O", 0.01, 0.4922, 0.6302], ["O", 0.6315, 0.7771, 0.6276], ["O", 0.1213, 0.2254, 0.8229], ["O", 0.7621, 0.7841, 0.6749], ["O", 0.0582, 0.0079, 0.6301], ["Si", 0.7598, 0.4983, 0.8836], ["O", 0.3316, 0.8545, 0.7575], ["O", 0.6493, 0.1916, 0.9262], ["O", 0.5679, 0.9558, 0.8614], ["O", 0.3586, 0.1177, 0.8706], ["Si", 0.2003, 0.0327, 0.8828], ["O", 0.008, 0.3441, 0.6759], ["O", 0.818, 0.5193, 0.9161], ["O", 0.6032, 0.8922, 0.757], ["O", 0.1028, 0.3068, 0.6276], ["Zr", 0.9185, 0.7404, 0.7802], ["O", 0.7035, 0.0735, 0.9679], ["O", 0.8057, 0.8021, 0.9161], ["Si", 0.1998, 0.025, 0.6423], ["O", 0.3428, 0.4557, 0.8109], ["O", 0.2286, 0.9005, 0.6313], ["O", 0.8037, 0.6196, 0.7509], ["Si", 0.5433, 0.976, 0.8289], ["O", 0.6197, 0.352, 0.8799], ["O", 0.7832, 0.1675, 0.7265], ["O", 0.9962, 0.7822, 0.6823], ["O", 0.7526, 0.5524, 0.6869], ["Zr", 0.5212, 0.2491, 0.8452], ["Si", 0.3695, 0.5799, 0.7908], ["Si", 0.4718, 0.8798, 0.7393], ["O", 0.315, 0.6922, 0.6296], ["O", 0.848, 0.6721, 0.6346], ["Si", 0.8477, 0.492, 0.8298], ["O", 0.5286, 0.816, 0.674], ["O", 0.1699, 0.8083, 0.9613], ["O", 0.6407, 0.2984, 0.7211], ["Si", 0.0467, 0.1501, 0.8529], ["O", 0.0939, 0.2532, 0.9634], ["O", 0.6995, 0.3853, 0.9631], ["Zr", 0.1424, 0.585, 0.7497], ["O", 0.6833, 0.7972, 0.9634], ["O", 0.3658, 0.1007, 0.7609], ["O", 0.4755, 0.3, 0.9288], ["O", 0.1707, 0.6923, 0.8544], ["O", 0.8822, 0.5083, 0.8637], ["O", 0.51, 0.3852, 0.7568], ["O", 0.5133, 0.5587, 0.7149], ["Si", 0.113, 0.7879, 0.7035], ["Si", 0.8331, 0.5284, 0.949], ["O", 0.5835, 0.7522, 0.8833], ["O", 0.0698, 0.6384, 0.7175], ["Si", 0.9242, 0.2323, 0.7447], ["Si", 0.3863, 0.5744, 0.7242], ["Si", 0.6997, 0.1061, 0.65], ["O", 0.4773, 0.4537, 0.6294], ["O", 0.5505, 0.0166, 0.6318], ["Si", 0.6581, 0.8472, 0.785], ["O", 0.3666, 0.7944, 0.8939], ["O", 0.9803, 0.5385, 0.9604], ["Si", 0.5646, 0.2451, 0.9446], ["O", 0.0366, 0.2257, 0.7232], ["O", 0.7663, 0.0094, 0.6571], ["Zr", 0.8369, 0.1884, 0.8134], ["O", 0.6834, 0.4224, 0.8248], ["O", 0.886, 0.1011, 0.8433], ["O", 0.5682, 0.5647, 0.9194], ["O", 0.5284, 0.6988, 0.7948], ["Si", 0.3005, 0.2142, 0.6889], ["O", 0.2575, 0.8313, 0.6871], ["O", 0.8292, 0.6657, 0.962], ["O", 0.3844, 0.8986, 0.8188], ["Si", 0.15, 0.6655, 0.9479], ["Si", 0.6707, 0.8381, 0.6589], ["Zr", 0.6532, 0.4861, 0.7243], ["Si", 0.0001, 0.3523, 0.6418], ["Si", 0.3652, 0.2455, 0.7544], ["O", 0.2039, 0.277, 0.6789], ["Si", 0.823, 0.8156, 0.9496], ["O", 0.1684, 0.8737, 0.8883], ["O", 0.5188, 0.0142, 0.7197], ["O", 0.7993, 0.8392, 0.7842], ["Zr", 0.1813, 0.7448, 0.814], ["O", 0.3988, 0.7284, 0.7237], ["O", 0.2911, 0.3863, 0.9195], ["Si", 0.2063, 0.7513, 0.8867], ["O", 0.879, 0.1562, 0.9236], ["O", 0.8311, 0.2269, 0.6304], ["O", 0.3379, 0.1744, 0.6282], ["O", 0.9339, 0.6559, 0.8177], ["Si", 0.1164, 0.3294, 0.697], ["O", 0.4739, 0.1426, 0.9708], ["O", 0.0877, 0.0287, 0.8588], ["O", 0.9902, 0.3957, 0.7517], ["Si", 0.4859, 0.3231, 0.6413], ["O", 0.6575, 0.957, 0.8091], ["O", 0.4564, 0.3028, 0.6751], ["Zr", 0.3782, 0.8386, 0.6561]]}, "structure_after_r2scan": {"lattice_angstrom": [[9.567, 5.524, 0.0], [-9.567, 5.524, 0.0], [0.0, 0.0, 47.402]], "sites_fractional": [["Ga", 0.0018, 0.504, 0.5922], ["Ga", 0.1732, 0.8377, 0.5923], ["Ga", 0.0079, 0.0022, 0.5931], ["Ga", 0.1648, 0.3342, 0.5913], ["Ga", 0.3336, 0.6681, 0.5921], ["Ga", 0.3372, 0.171, 0.5874], ["Ga", 0.5016, 0.5013, 0.5924], ["Ga", 0.6665, 0.8287, 0.5913], ["Ga", 0.5085, 0.0037, 0.5912], ["Ga", 0.6657, 0.3353, 0.5923], ["Ga", 0.8347, 0.6676, 0.5961], ["Ga", 0.8383, 0.1739, 0.5895], ["N", 0.1673, 0.6704, 0.5785], ["N", 0.3407, 0.003, 0.5779], ["N", 0.1683, 0.1695, 0.5775], ["N", 0.334, 0.5017, 0.5792], ["N", 0.5021, 0.8349, 0.5781], ["N", 0.5027, 0.3365, 0.5766], ["N", 0.6704, 0.664, 0.5784], ["N", 0.8378, 0.0025, 0.5806], ["N", 0.67, 0.1705, 0.578], ["N", 0.8334, 0.5019, 0.5799], ["N", 0.0023, 0.8323, 0.5796], ["N", 0.0008, 0.3381, 0.5766], ["Ga", 0.1664, 0.6671, 0.5374], ["Ga", 0.3342, 0.9995, 0.5367], ["Ga", 0.166, 0.1671, 0.5367], ["Ga", 0.3338, 0.5003, 0.5377], ["Ga", 0.5, 0.8332, 0.5371], ["Ga", 0.5012, 0.3347, 0.5364], ["Ga", 0.6678, 0.6653, 0.5376], ["Ga", 0.8343, 1.0, 0.5378], ["Ga", 0.6666, 0.1676, 0.5369], ["Ga", 0.8334, 0.501, 0.5383], ["Ga", 0.9995, 0.832, 0.5381], ["Ga", 0.0004, 0.3347, 0.5364], ["N", 0.0, 0.5, 0.5236], ["N", 0.1667, 0.8333, 0.5236], ["N", 0.0, 0.0, 0.5236], ["N", 0.1667, 0.3333, 0.5236], ["N", 0.3333, 0.6667, 0.5236], ["N", 0.3333, 0.1667, 0.5236], ["N", 0.5, 0.5, 0.5236], ["N", 0.6667, 0.8333, 0.5236], ["N", 0.5, 0.0, 0.5236], ["N", 0.6667, 0.3333, 0.5236], ["N", 0.8333, 0.6667, 0.5236], ["N", 0.8333, 0.1667, 0.5236], ["Ga", 0.0, 0.5, 0.4823], ["Ga", 0.1667, 0.8333, 0.4823], ["Ga", 0.0, 0.0, 0.4823], ["Ga", 0.1667, 0.3333, 0.4823], ["Ga", 0.3333, 0.6667, 0.4823], ["Ga", 0.3333, 0.1667, 0.4823], ["Ga", 0.5, 0.5, 0.4823], ["Ga", 0.6667, 0.8333, 0.4823], ["Ga", 0.5, 0.0, 0.4823], ["Ga", 0.6667, 0.3333, 0.4823], ["Ga", 0.8333, 0.6667, 0.4823], ["Ga", 0.8333, 0.1667, 0.4823], ["N", 0.1667, 0.6667, 0.4688], ["N", 0.3333, 1.0, 0.4688], ["N", 0.1667, 0.1667, 0.4688], ["N", 0.3333, 0.5, 0.4688], ["N", 0.5, 0.8333, 0.4688], ["N", 0.5, 0.3333, 0.4688], ["N", 0.6667, 0.6667, 0.4688], ["N", 0.8333, 1.0, 0.4688], ["N", 0.6667, 0.1667, 0.4688], ["N", 0.8333, 0.5, 0.4688], ["N", 0.0, 0.8333, 0.4688], ["N", 1.0, 0.3333, 0.4688], ["Ga", 0.1667, 0.6667, 0.4275], ["Ga", 0.3333, 1.0, 0.4275], ["Ga", 0.1667, 0.1667, 0.4275], ["Ga", 0.3333, 0.5, 0.4275], ["Ga", 0.5, 0.8333, 0.4275], ["Ga", 0.5, 0.3333, 0.4275], ["Ga", 0.6667, 0.6667, 0.4275], ["Ga", 0.8333, 1.0, 0.4275], ["Ga", 0.6667, 0.1667, 0.4275], ["Ga", 0.8333, 0.5, 0.4275], ["Ga", 0.0, 0.8333, 0.4275], ["Ga", 1.0, 0.3333, 0.4275], ["N", 0.0, 0.5, 0.414], ["N", 0.1667, 0.8333, 0.414], ["N", 0.0, 0.0, 0.414], ["N", 0.1667, 0.3333, 0.414], ["N", 0.3333, 0.6667, 0.414], ["N", 0.3333, 0.1667, 0.414], ["N", 0.5, 0.5, 0.414], ["N", 0.6667, 0.8333, 0.414], ["N", 0.5, 0.0, 0.414], ["N", 0.6667, 0.3333, 0.414], ["N", 0.8333, 0.6667, 0.414], ["N", 0.8333, 0.1667, 0.414], ["Ga", 0.0, 0.5, 0.3727], ["Ga", 0.1667, 0.8333, 0.3727], ["Ga", 0.0, 0.0, 0.3727], ["Ga", 0.1667, 0.3333, 0.3727], ["Ga", 0.3333, 0.6667, 0.3727], ["Ga", 0.3333, 0.1667, 0.3727], ["Ga", 0.5, 0.5, 0.3727], ["Ga", 0.6667, 0.8333, 0.3727], ["Ga", 0.5, 0.0, 0.3727], ["Ga", 0.6667, 0.3333, 0.3727], ["Ga", 0.8333, 0.6667, 0.3727], ["Ga", 0.8333, 0.1667, 0.3727], ["N", 0.1667, 0.6667, 0.3592], ["N", 0.3333, 1.0, 0.3592], ["N", 0.1667, 0.1667, 0.3592], ["N", 0.3333, 0.5, 0.3592], ["N", 0.5, 0.8333, 0.3592], ["N", 0.5, 0.3333, 0.3592], ["N", 0.6667, 0.6667, 0.3592], ["N", 0.8333, 1.0, 0.3592], ["N", 0.6667, 0.1667, 0.3592], ["N", 0.8333, 0.5, 0.3592], ["N", 0.0, 0.8333, 0.3592], ["N", 1.0, 0.3333, 0.3592], ["H", 0.3333, 1.0, 0.3377], ["H", 0.1667, 0.1667, 0.3377], ["H", 0.3333, 0.5, 0.3377], ["H", 0.5, 0.8333, 0.3377], ["H", 0.6667, 0.6667, 0.3377], ["H", 0.6667, 0.1667, 0.3377], ["H", 0.8333, 0.5, 0.3377], ["H", 0.0, 0.8333, 0.3377], ["H", 1.0, 0.3333, 0.3377], ["Ga", 0.9989, 0.4995, 0.0023], ["Ga", 0.1651, 0.8306, 0.9996], ["Ga", 0.001, 0.002, 0.9975], ["Ga", 0.1658, 0.3284, 0.996], ["Ga", 0.3234, 0.6615, 0.9983], ["Ga", 0.3459, 0.1652, 0.0011], ["Ga", 0.493, 0.4977, 0.0015], ["Ga", 0.6659, 0.8348, 0.9994], ["Ga", 0.5078, 0.0156, 0.9981], ["Ga", 0.6676, 0.3366, 0.0041], ["Ga", 0.8316, 0.6705, 0.0038], ["Ga", 0.827, 0.159, 0.9984], ["N", 0.1624, 0.6649, 0.0147], ["N", 0.3317, 0.9934, 0.0139], ["N", 0.1735, 0.1633, 0.0116], ["N", 0.325, 0.4982, 0.0133], ["N", 0.496, 0.8359, 0.01], ["N", 0.5017, 0.3348, 0.0152], ["N", 0.6613, 0.6638, 0.0145], ["N", 0.835, 0.9996, 0.0134], ["N", 0.6699, 0.1722, 0.015], ["N", 0.8347, 0.5042, 0.0146], ["N", 0.0012, 0.8352, 0.0135], ["N", 0.9948, 0.3298, 0.0118], ["Ga", 0.1668, 0.6671, 0.0551], ["Ga", 0.333, 0.9987, 0.0547], ["Ga", 0.1674, 0.1661, 0.0535], ["Ga", 0.3307, 0.4994, 0.0542], ["Ga", 0.4988, 0.8337, 0.0532], ["Ga", 0.4995, 0.3334, 0.0558], ["Ga", 0.6652, 0.6662, 0.0553], ["Ga", 0.8342, 0.0002, 0.0542], ["Ga", 0.6672, 0.1663, 0.0554], ["Ga", 0.8341, 0.5008, 0.0559], ["Ga", 0.0016, 0.8352, 0.0546], ["Ga", 0.9992, 0.3318, 0.0538], ["N", 0.0, 0.5, 0.0683], ["N", 0.1667, 0.8333, 0.0683], ["N", 0.0, 0.0, 0.0683], ["N", 0.1667, 0.3333, 0.0683], ["N", 0.3333, 0.6667, 0.0683], ["N", 0.3333, 0.1667, 0.0683], ["N", 0.5, 0.5, 0.0683], ["N", 0.6667, 0.8333, 0.0683], ["N", 0.5, 0.0, 0.0683], ["N", 0.6667, 0.3333, 0.0683], ["N", 0.8333, 0.6667, 0.0683], ["N", 0.8333, 0.1667, 0.0683], ["Ga", 0.0, 0.5, 0.1096], ["Ga", 0.1667, 0.8333, 0.1096], ["Ga", 0.0, 0.0, 0.1096], ["Ga", 0.1667, 0.3333, 0.1096], ["Ga", 0.3333, 0.6667, 0.1096], ["Ga", 0.3333, 0.1667, 0.1096], ["Ga", 0.5, 0.5, 0.1096], ["Ga", 0.6667, 0.8333, 0.1096], ["Ga", 0.5, 0.0, 0.1096], ["Ga", 0.6667, 0.3333, 0.1096], ["Ga", 0.8333, 0.6667, 0.1096], ["Ga", 0.8333, 0.1667, 0.1096], ["N", 0.1667, 0.6667, 0.1231], ["N", 0.3333, 1.0, 0.1231], ["N", 0.1667, 0.1667, 0.1231], ["N", 0.3333, 0.5, 0.1231], ["N", 0.5, 0.8333, 0.1231], ["N", 0.5, 0.3333, 0.1231], ["N", 0.6667, 0.6667, 0.1231], ["N", 0.8333, 1.0, 0.1231], ["N", 0.6667, 0.1667, 0.1231], ["N", 0.8333, 0.5, 0.1231], ["N", 0.0, 0.8333, 0.1231], ["N", 1.0, 0.3333, 0.1231], ["Ga", 0.1667, 0.6667, 0.1644], ["Ga", 0.3333, 1.0, 0.1644], ["Ga", 0.1667, 0.1667, 0.1644], ["Ga", 0.3333, 0.5, 0.1644], ["Ga", 0.5, 0.8333, 0.1644], ["Ga", 0.5, 0.3333, 0.1644], ["Ga", 0.6667, 0.6667, 0.1644], ["Ga", 0.8333, 1.0, 0.1644], ["Ga", 0.6667, 0.1667, 0.1644], ["Ga", 0.8333, 0.5, 0.1644], ["Ga", 0.0, 0.8333, 0.1644], ["Ga", 1.0, 0.3333, 0.1644], ["N", 0.0, 0.5, 0.1779], ["N", 0.1667, 0.8333, 0.1779], ["N", 0.0, 0.0, 0.1779], ["N", 0.1667, 0.3333, 0.1779], ["N", 0.3333, 0.6667, 0.1779], ["N", 0.3333, 0.1667, 0.1779], ["N", 0.5, 0.5, 0.1779], ["N", 0.6667, 0.8333, 0.1779], ["N", 0.5, 0.0, 0.1779], ["N", 0.6667, 0.3333, 0.1779], ["N", 0.8333, 0.6667, 0.1779], ["N", 0.8333, 0.1667, 0.1779], ["Ga", 0.0, 0.5, 0.2192], ["Ga", 0.1667, 0.8333, 0.2192], ["Ga", 0.0, 0.0, 0.2192], ["Ga", 0.1667, 0.3333, 0.2192], ["Ga", 0.3333, 0.6667, 0.2192], ["Ga", 0.3333, 0.1667, 0.2192], ["Ga", 0.5, 0.5, 0.2192], ["Ga", 0.6667, 0.8333, 0.2192], ["Ga", 0.5, 0.0, 0.2192], ["Ga", 0.6667, 0.3333, 0.2192], ["Ga", 0.8333, 0.6667, 0.2192], ["Ga", 0.8333, 0.1667, 0.2192], ["N", 0.1667, 0.6667, 0.2327], ["N", 0.3333, 1.0, 0.2327], ["N", 0.1667, 0.1667, 0.2327], ["N", 0.3333, 0.5, 0.2327], ["N", 0.5, 0.8333, 0.2327], ["N", 0.5, 0.3333, 0.2327], ["N", 0.6667, 0.6667, 0.2327], ["N", 0.8333, 1.0, 0.2327], ["N", 0.6667, 0.1667, 0.2327], ["N", 0.8333, 0.5, 0.2327], ["N", 0.0, 0.8333, 0.2327], ["N", 1.0, 0.3333, 0.2327], ["H", 0.3333, 1.0, 0.2542], ["H", 0.1667, 0.1667, 0.2542], ["H", 0.3333, 0.5, 0.2542], ["H", 0.5, 0.8333, 0.2542], ["H", 0.6667, 0.6667, 0.2542], ["H", 0.6667, 0.1667, 0.2542], ["H", 0.8333, 0.5, 0.2542], ["H", 0.0, 0.8333, 0.2542], ["H", 1.0, 0.3333, 0.2542], ["Si", 0.4338, 0.4176, 0.9332], ["Si", 0.2646, 0.271, 0.8071], ["O", 0.3674, 0.2253, 0.8205], ["O", 0.6618, 0.1559, 0.6772], ["O", 0.9583, 0.9412, 0.9606], ["O", 0.303, 0.208, 0.7219], ["O", 0.3286, 0.5211, 0.7573], ["O", 0.8963, 0.3778, 0.8169], ["O", 0.6124, 0.9463, 0.9167], ["O", 0.2469, 0.6092, 0.7961], ["Si", 0.6609, 0.6775, 0.8989], ["Si", 0.7232, 0.0914, 0.9322], ["O", 0.7185, 0.6125, 0.8757], ["Zr", 0.0942, 0.2148, 0.9204], ["O", 0.8833, 0.1376, 0.7749], ["O", 0.6171, 0.1323, 0.8254], ["Si", 0.5261, 0.8553, 0.8899], ["O", 0.4305, 0.4306, 0.9669], ["O", 0.616, 0.3074, 0.6299], ["O", 0.0867, 0.2488, 0.8783], ["O", 0.2248, 0.4664, 0.7096], ["Si", 0.2405, 0.9251, 0.7586], ["O", 0.1602, 0.0814, 0.9117], ["O", 0.0535, 0.6411, 0.7753], ["O", 0.1338, 0.8751, 0.7315], ["O", 0.2313, 0.0473, 0.6753], ["O", 0.2392, 0.227, 0.774], ["Si", 0.6477, 0.1534, 0.7114], ["O", 0.1437, 0.8832, 0.7873], ["O", 0.1226, 0.6419, 0.9141], ["O", 0.251, 0.6168, 0.9619], ["Si", 0.8344, 0.6805, 0.6681], ["O", 0.0074, 0.4855, 0.6305], ["O", 0.6374, 0.7752, 0.6274], ["O", 0.1149, 0.213, 0.8221], ["O", 0.762, 0.7759, 0.6751], ["O", 0.061, 0.0025, 0.6299], ["Si", 0.7519, 0.488, 0.883], ["O", 0.3265, 0.8367, 0.7566], ["O", 0.651, 0.1895, 0.9258], ["O", 0.5633, 0.9403, 0.8606], ["O", 0.3527, 0.1036, 0.8711], ["Si", 0.1938, 0.0236, 0.883], ["O", 0.0035, 0.3322, 0.6759], ["O", 0.8143, 0.5131, 0.9154], ["O", 0.5968, 0.8762, 0.7563], ["O", 0.1033, 0.3037, 0.6276], ["Zr", 0.9145, 0.7276, 0.7786], ["O", 0.7096, 0.0734, 0.9669], ["O", 0.8006, 0.7953, 0.9156], ["Si", 0.2024, 0.0192, 0.6419], ["O", 0.3401, 0.4392, 0.8102], ["O", 0.2311, 0.8947, 0.6309], ["O", 0.8002, 0.6039, 0.7497], ["Si", 0.5387, 0.9611, 0.8282], ["O", 0.6137, 0.3398, 0.8798], ["O", 0.7776, 0.155, 0.7266], ["O", 0.9916, 0.7659, 0.6825], ["O", 0.7449, 0.5387, 0.686], ["Zr", 0.5141, 0.2337, 0.8452], ["Si", 0.3649, 0.565, 0.7908], ["Si", 0.4666, 0.8631, 0.7382], ["O", 0.3163, 0.6853, 0.6297], ["O", 0.8461, 0.665, 0.6344], ["Si", 0.837, 0.4777, 0.8289], ["O", 0.5299, 0.8098, 0.6737], ["O", 0.1669, 0.804, 0.9612], ["O", 0.6313, 0.2817, 0.7206], ["Si", 0.043, 0.1429, 0.8526], ["O", 0.0913, 0.2504, 0.9629], ["O", 0.6976, 0.3817, 0.9627], ["Zr", 0.1389, 0.569, 0.7499], ["O", 0.6788, 0.7925, 0.963], ["O", 0.362, 0.085, 0.7601], ["O", 0.4733, 0.293, 0.9285], ["O", 0.166, 0.6855, 0.8545], ["O", 0.8737, 0.5001, 0.8626], ["O", 0.5053, 0.3707, 0.7567], ["O", 0.507, 0.5418, 0.7144], ["Si", 0.1088, 0.7708, 0.7034], ["Si", 0.8303, 0.5242, 0.9482], ["O", 0.57, 0.7375, 0.8848], ["O", 0.0695, 0.6222, 0.7172], ["Si", 0.9189, 0.2155, 0.7446], ["Si", 0.3808, 0.5584, 0.7238], ["Si", 0.6999, 0.098, 0.6499], ["O", 0.4772, 0.4498, 0.6296], ["O", 0.5518, 0.0095, 0.6315], ["Si", 0.6524, 0.8327, 0.7845], ["O", 0.3622, 0.7955, 0.8946], ["O", 0.9772, 0.5347, 0.9602], ["Si", 0.5641, 0.2399, 0.9443], ["O", 0.0287, 0.2067, 0.7226], ["O", 0.7686, 0.0037, 0.6576], ["Zr", 0.8313, 0.1752, 0.8129], ["O", 0.672, 0.4054, 0.8242], ["O", 0.8813, 0.0933, 0.8437], ["O", 0.5685, 0.5589, 0.9217], ["O", 0.5229, 0.6858, 0.795], ["Si", 0.2979, 0.2032, 0.6887], ["O", 0.2543, 0.8195, 0.687], ["O", 0.8266, 0.6615, 0.9615], ["O", 0.3807, 0.882, 0.8176], ["Si", 0.1466, 0.6611, 0.9477], ["Si", 0.6729, 0.8323, 0.659], ["Zr", 0.647, 0.4705, 0.7236], ["Si", 0.9983, 0.3455, 0.6419], ["Si", 0.3611, 0.2302, 0.7541], ["O", 0.1972, 0.2609, 0.6785], ["Si", 0.8183, 0.8105, 0.9491], ["O", 0.1564, 0.8632, 0.8888], ["O", 0.5137, 0.9984, 0.7189], ["O", 0.7922, 0.823, 0.7827], ["Zr", 0.1763, 0.7303, 0.8136], ["O", 0.3952, 0.7128, 0.7224], ["O", 0.291, 0.3825, 0.9189], ["Si", 0.2006, 0.7454, 0.8868], ["O", 0.8787, 0.1525, 0.9218], ["O", 0.8304, 0.2195, 0.6304], ["O", 0.339, 0.1699, 0.6282], ["O", 0.9212, 0.6398, 0.8162], ["Si", 0.1098, 0.3129, 0.6968], ["O", 0.4746, 0.1384, 0.9705], ["O", 0.0831, 0.0217, 0.859], ["O", 0.9884, 0.379, 0.7519], ["Si", 0.4859, 0.3193, 0.6415], ["O", 0.6545, 0.9439, 0.8085], ["O", 0.4538, 0.296, 0.6751], ["Zr", 0.378, 0.831, 0.6562]]}, "definitions": "The barrier for holes is the channel's valence edge less the insulator's, and that for electrons is the insulator's conduction edge less the channel's. By our own rule, the glass's valence edge passes over one filled level for every 20 anions, which in oxides usually puts it 0.2 to 0.7 eV under the highest, and with nitrogen can put it further. Its conduction edge passes over up to as many empty levels that are spread over fewer than ten atoms.", "run_times": ["r²SCAN and HSE06 on the channel's crystal (4 atoms): 11 s on 16 vCPUs (Intel Xeon).", "melt, quench and vibrations of the glass with PET-MAD, 6 runs (105 atoms): 2,096 to 2,919 s each on 4 vCPUs (AMD EPYC).", "r²SCAN relaxation of the glass in the DFT code, 6 runs (105 atoms): 147 to 298 s each on 16 vCPUs (AMD EPYC, Intel Xeon).", "levels of the glass in the DFT code, once with HSE06 and twice with dielectric-dependent PBE0, 6 runs (105 atoms): 172 to 448 s each on 16 vCPUs (AMD EPYC, Intel Xeon).", "melt and quench of the insulator on the channel with PET-MAD, 10 runs (297 atoms): 1,049 to 2,333 s each on 16 vCPUs (AMD EPYC, Intel Xeon).", "r²SCAN relaxation of the stack in the DFT code, 10 runs (387 atoms): 386 to 606 s each on 16 vCPUs (AMD EPYC, Intel Xeon)."]}